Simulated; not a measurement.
{"material": "amorphous Al₂O₃", "defect": "interstitial Li", "method": "These results are calculated by density functional theory, in the hybrid HSE06 unless a key names another functional. The film is modelled by 6 periodic cells, with no surface, which were chosen from 8 for a low energy and a wide gap. First the learned potential PET-MAD-S 1.6 quenched them from the melt at about 60 K/ps, with springs to keep hot anions from pairing. r²SCAN then aged each by keeping whichever of over 100 local disturbances lowered it, and r²SCAN+rVV10 relaxed it to zero stress. Plain r²SCAN then relaxed its atoms once more. Each site is a random hollow of a cell. The film only relaxes about the defect, and isn't melted or annealed with it, so an impurity that was there during growth may be bonded otherwise. The search can move the defect by a bond or more, and to another place at each charge. Our plane-wave PAW DFT code relaxed each charge at fixed volume and spin, first in r²SCAN (500 eV) from distorted starts and from the neighbouring charges' structures, and then in HSE06 (450 eV) from the best of those, at the k-point (¼, ¼, ¼), with Γ too for the band edges. Spin–orbit coupling and zero-point motion are left out. Charged cells have Kumagai and Oba's correction, and vertical levels that of Gake et al., both in our own code, with the film's dielectric constants from perturbation theory in r²SCAN, at Γ in one to three of its cells.", "known_error": "In our tests, mostly on vacancies, H and main-group guests in oxides and nitrides, a site's thermodynamic level in HSE06 moved by 0.05 eV in VASP at the same structures (root mean square), by 0.2 in a cell four times as large, and by 0.2 with 60% more starts, which moved a mean of six sites by 0.1. Most hardly moved, and a few by 1 eV or more. Those starts moved HSE06's vertical levels by 0.4 eV, and formation energies in both HSE06 and r²SCAN by 0.2, apart from two sites in Si₃N₄. Where we compared them, HSE06's gaps of such cells lay from about 1.5 eV under measured ones (SiO₂ and AlN) to about 1 over (Nb₂O₅), so whether a level near an edge is in a real film's gap isn't settled.", "check_against_measurements": "In HSE06, eleven vertical levels in amorphous oxides were 0.9 eV from measured absorption, photoemission and detrapping energies (root mean square), which misses our bar of 0.6, though an absorption also has the attraction that these leave out. The error in a change was 1.2 eV, against 2.1 for predicting none. HSE06's thermodynamic levels in two silicate glasses failed against redox potentials in melts: under 80% of pairs were in order, and changes were worse than predicting none. A melt compensates each charge and these cells don't, and the errors follow the defect's charge, by about 1 eV for each unit.", "definitions": "A level is the Fermi level at which two relaxed charges are equal in energy, whatever barrier lies between them. A vertical level keeps the atoms of its first charge, and has no attraction between electron and hole. Each method's edges are its own highest filled and lowest empty levels of the same cell with nothing added. They can be tail states, and they and the film's own traps can lie on the miscoordinated atoms that a fast quench leaves. U is the level at which a charge gains an electron less that at which it loses one. It is given only at sites where every carrier is on or beside the defect, and the spin on the Li changes in both steps with no bond between anions made or broken, so its mean needn't be the difference of the mean levels. A carrier counts as spread if under about half of it lies in a sphere of 15 atoms' volume. So small a cell can't hold a shallow, hydrogen-like state. A state with no unpaired electron is spin-restricted. Each method has its own state of each charge, which is the lowest that it found, except that one with a spread carrier has to be 0.7 eV lower to count, and one with a carrier trapped elsewhere 0.5 eV. Charges that weren't tried can be lower, as the film itself can trap further carriers. A bond is any contact within 0.45 Å of the covalent radii's sum that no third atom bridges at over 80°. Formation energies have the Fermi level at the method's own valence edge, and exchange atoms with bcc Li. They leave out what the glass itself gained, where undoing the defect shows a gain. If the Li held all the change, its formal valence would be the charge. An atom's spin or share is that in its Voronoi cell.", "charges_tried": ["+1", "0"], "site": "6 of 6", "place_angstrom": [4.73, 10.96, 1.41], "the_host_cells_atoms_by_number_of_bonds_in_r2scan": {"Al": {"4": 23, "5": 18, "6": 3}, "O": {"2": 2, "3": 60, "4": 4}}, "structure_before_relaxing_made_from_the_r2scan_host": {"lattice_angstrom": [[10.379, -0.126, -0.168], [-0.122, 10.994, 0.298], [-0.164, 0.294, 10.325]], "positions_angstrom": {"Al1": [9.37, 5.5, 9.98], "Al2": [4.65, 4.14, 8.92], "Al3": [6.24, 9.67, 0.53], "Al4": [5.31, 1.0, 8.33], "Al5": [2.15, 4.43, 6.67], "Al6": [9.16, 10.41, 7.39], "Al7": [10.15, 7.38, 1.06], "Al8": [6.72, 7.25, 6.27], "Al9": [5.57, 5.66, 3.26], "Al10": [0.75, 8.6, 6.04], "Al11": [1.83, 10.7, 7.97], "Al12": [3.55, 9.36, 9.43], "Al13": [1.16, 7.33, 8.89], "Al14": [2.05, 1.73, 5.33], "Al15": [7.47, 1.43, 6.8], "Al16": [10.28, 11.08, 3.56], "Al17": [8.65, 8.2, 3.78], "Al18": [3.04, 5.98, 4.01], "Al19": [3.95, 3.55, 1.84], "Al20": [4.0, 6.62, 7.93], "Al21": [2.92, 0.42, 2.65], "Al22": [7.67, 2.97, 0.29], "Al23": [0.22, 1.63, 0.87], "Al24": [8.01, 4.48, 5.14], "Al25": [8.55, 0.62, 9.44], "Al26": [1.61, 8.7, 3.57], "Al27": [1.1, 4.72, 2.21], "Al28": [7.91, 8.29, 9.04], "Al29": [9.87, 2.8, 3.22], "Al30": [7.86, 5.78, 2.03], "Al31": [0.35, 6.05, 4.68], "Al32": [4.38, 8.55, 2.34], "Al33": [7.7, 0.39, 2.15], "Al34": [0.78, 10.07, 10.88], "Al35": [10.03, 5.36, 7.37], "Al36": [4.69, 3.72, 5.64], "Al37": [6.99, 10.04, 4.84], "Al38": [2.98, 2.4, 10.17], "Al39": [3.97, 9.02, 6.15], "Al40": [5.11, 0.81, 4.88], "Al41": [5.52, 6.89, 0.17], "Al42": [7.06, 4.31, 7.69], "Al43": [6.58, 2.65, 3.2], "Al44": [0.52, 2.28, 8.1], "O45": [4.55, 5.19, 4.71], "O46": [7.18, 8.22, 4.81], "O47": [6.41, 8.48, 9.95], "O48": [0.77, 9.97, 4.61], "O49": [6.97, 5.53, 6.29], "O50": [1.69, 1.3, 7.05], "O51": [0.57, 3.09, 1.83], "O52": [8.92, 2.34, 10.09], "O53": [8.6, 4.95, 8.4], "O54": [5.81, 9.51, 2.21], "O55": [10.44, 4.52, 3.46], "O56": [5.61, 1.06, 6.58], "O57": [8.2, 3.13, 3.87], "O58": [7.76, 3.13, 6.46], "O59": [5.17, 9.98, 5.28], "O60": [2.89, 7.78, 8.69], "O61": [2.81, 4.63, 2.67], "O62": [3.76, 3.77, 0.11], "O63": [8.71, 7.18, 10.12], "O64": [7.9, 10.87, 6.22], "O65": [0.64, 3.85, 7.33], "O66": [8.39, 4.48, 0.94], "O67": [7.63, 10.67, 0.83], "O68": [3.2, 5.08, 7.87], "O69": [5.5, 3.97, 2.48], "O70": [1.29, 2.3, 9.73], "O71": [0.74, 8.18, -0.24], "O72": [4.92, 7.58, 6.72], "O73": [1.93, 5.6, 5.42], "O74": [5.42, 2.56, 4.56], "O75": [4.33, 7.06, 3.25], "O76": [9.32, 1.2, 2.35], "O77": [6.41, 3.8, 9.38], "O78": [3.05, 9.62, 2.83], "O79": [6.94, 1.99, 1.59], "O80": [3.31, 0.85, 4.36], "O81": [7.06, 1.18, 8.53], "O82": [4.19, 8.06, 0.6], "O83": [9.46, 1.14, 7.66], "O84": [2.98, 3.16, 5.77], "O85": [8.5, 10.0, 3.59], "O86": [2.47, 8.45, 5.41], "O87": [6.21, 6.28, 1.62], "O88": [0.34, 5.85, 1.19], "O89": [2.14, 10.47, 9.74], "O90": [10.05, 7.63, 4.68], "O91": [1.61, 6.89, 3.4], "O92": [10.93, 8.78, 1.91], "O93": [3.58, 1.74, 1.61], "O94": [5.32, 3.91, 7.24], "O95": [10.02, 11.2, 10.48], "O96": [4.12, 2.17, 8.88], "O97": [3.39, 10.0, 7.56], "O98": [0.5, 5.73, 9.14], "O99": [4.87, 10.58, 9.69], "O100": [1.16, 11.48, 2.37], "O101": [6.63, 0.63, 3.67], "O102": [5.1, 6.08, 9.18], "O103": [7.79, 7.94, 7.4], "O104": [0.53, 7.24, 7.24], "O105": [0.4, 9.88, 7.29], "O106": [7.31, 5.49, 3.72], "O107": [0.53, 1.77, 4.43], "O108": [8.49, 9.93, 8.92], "O109": [8.81, 7.24, 2.33], "O110": [9.52, 5.26, 5.68], "Li111": [4.73, 10.96, 1.41]}}, "gap_in_hse06_ev": 5.28, "gap_in_r2scan_ev": 4.16, "levels": [{"charges": "+1/0", "above_valence_edge_in_hse06_ev": 4.89, "below_conduction_edge_in_hse06_ev": 0.39, "above_valence_edge_in_r2scan_ev": 3.99}], "states_in_hse06": [{"charge": "+1", "unpaired_electrons": 0, "lowest_of_the_charges_tried_at_fermi_levels": "below 4.89 eV", "formation_energy_in_r2scan_ev": -3.17, "correction_included_in_hse06_ev": 0.3, "bonds_of_the_added_Li": "O at 1.90, O at 2.03, O at 2.25 Å", "unpaired_electrons_tried_in_either_method": [0], "starts": {"HSE06": 1, "r²SCAN": 8}, "largest_force_ev_per_angstrom": 0.03, "relaxed_positions_of_atoms_that_moved_over_0.15_angstrom": {"O96": [4.21, 2.09, 9.04], "Li111": [5.28, 12.21, 0.93]}}, {"charge": "0", "unpaired_electrons": 1, "carriers": "on or beside the defect", "lowest_of_the_charges_tried_at_fermi_levels": "above 4.89 eV", "formation_energy_in_r2scan_ev": 0.82, "bonds_of_the_added_Li": "O at 1.93, O at 2.00, Al at 2.84 Å", "atoms_with_most_spin": [{"atom": "Al21", "spin": 0.36, "from_the_added_atom_angstrom": 2.8, "bonds": "O at 1.81, O at 1.87, O at 1.88, O at 1.92 Å"}, {"atom": "Li111", "spin": 0.16}], "unpaired_electrons_tried_in_either_method": [1], "starts": {"HSE06": 1, "r²SCAN": 13}, "largest_force_ev_per_angstrom": 0.025, "relaxed_positions_of_atoms_that_moved_over_0.15_angstrom": {"Al16": [10.52, 11.16, 3.51], "Al21": [3.16, 0.36, 2.54], "Al38": [2.91, 2.55, 10.12], "O62": [3.75, 3.91, 0.05], "O78": [3.0, 9.48, 2.86], "O93": [3.56, 1.92, 1.51], "O100": [1.32, 11.47, 2.3], "Li111": [5.17, 12.13, 1.22]}}]}